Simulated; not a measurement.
{"material": "amorphous La₀.₆Al₀.₄O₁.₅ on GaAs", "family": "amorphous insulators on silicon, germanium and other cubic channels", "design": {"channel": "GaAs", "host": "La", "guest": "Al", "share": 0.4, "nitrogen": 0}, "what": "one cell of amorphous La₀.₆Al₀.₄O₁.₅", "formula": "Al16La24O60", "method": "Quenched from the melt with the learned potential PET-MAD, which also gave the vibrations, and relaxed with its cell in r²SCAN (our DFT code). The gap with vibrations is from one snapshot, so its difference from the gap at rest is noisy. A gap is at Γ. It passes over one filled level for every 20 anions, and up to as many empty ones that are spread over fewer than ten atoms. The optical permittivity is from r²SCAN in VASP.", "check_against_measurements": {"summary": "This method failed its check, against internal photoemission from one group on 12 channels and photoemission from seven groups on silicon. Between channels, a change in the insulator's conduction edge over the channel's valence edge was 0.68 eV off (root mean square), where 0.5 was allowed and predicting no change gives 0.70. A change of insulator was 0.69 eV off for electrons, against 0.64, and 0.87 for holes, against 0.92. Without silica, both were about twice as far off as predicting no change. Against internal photoemission, the conduction edges of insulators other than silica lay 0.5 eV too low on silicon, on average, and 0.5 eV too high on germanium. Barriers for holes were 0.7 eV too high on average, and Al₂O₃'s and HfO₂'s on silicon 0.9 to 2.3 eV too high. Nine of the alloy channels weren't compared, SiGe among them. The channel's gap, which the barrier for electrons subtracts, is unchecked, as are the density, the permittivity and the bonds.", "properties": {}}, "caveats": ["By our own rule, a cell is partly crystallised if its cations' strongest Bragg peak is over half a perfect crystal's. Glassy ones have 0.15 to 0.4 of it, and some lie between.", "The hybrid's gaps of these glasses can miss those of real films by about 2 eV either way. Silica's is 9.9 eV against a measured 8.9 (Afanas'ev and Stesmans, 2000)."], "quench_ps": 14.1, "partly_crystallised": false, "density_g_cm3": 5.048, "optical_permittivity_zz": 3.596, "gap_ev": {"r2scan": 4.144, "hse06": 5.16, "dielectric_dependent_pbe0": 6.144, "dielectric_dependent_pbe0_with_vibrations": 5.96}, "cations": {"Al": {"anions_around": 4.188, "median_bond_angstrom": 1.777}, "La": {"anions_around": 6.708, "median_bond_angstrom": 2.468}}, "largest_force_left_ev_angstrom": 0.054, "structure_from_learned_potential": {"lattice_angstrom": [[11.591, 0.0, 0.0], [0.0, 11.591, 0.0], [0.0, 0.0, 11.591]], "sites_fractional": [["O", 0.0872, 0.7854, 0.7721], ["Al", 0.705, 0.1796, 0.1394], ["La", 0.5435, 0.7268, 0.796], ["O", 0.0386, 0.9133, 0.3629], ["Al", 1.0, 0.7714, 0.317], ["O", 0.6506, 0.084, 0.2407], ["La", 0.3613, 0.5107, 0.8974], ["Al", 0.5884, 0.499, 0.6431], ["O", 0.3608, 0.0407, 0.3354], ["La", 0.186, 0.2214, 0.0798], ["La", 0.6906, 0.0488, 0.6241], ["O", 0.6654, 0.8498, 0.6935], ["O", 0.726, 0.5786, 0.3052], ["O", 0.7744, 0.4811, 0.9876], ["O", 0.7191, 0.2458, 0.5361], ["La", 0.9054, 0.3624, 0.0957], ["O", 0.4924, 0.4483, 0.2661], ["O", 0.0655, 0.2041, 0.9213], ["La", 0.0586, 0.6449, 0.6173], ["O", 0.0539, 0.2897, 0.2267], ["O", 0.6108, 0.1809, 0.7613], ["Al", 0.2435, 0.6572, 0.1746], ["O", 0.3533, 0.2341, 0.223], ["O", 0.3721, 0.9296, 0.5349], ["O", 0.8496, 0.1552, 0.1057], ["O", 0.3339, 0.0879, 0.0107], ["O", 0.4077, 0.9899, 0.8145], ["O", 0.7113, 0.3173, 0.2055], ["O", 0.5813, 0.0526, 0.458], ["La", 0.9854, 0.1164, 0.3046], ["La", 0.4392, 0.1946, 0.8615], ["La", 0.5994, 0.2749, 0.3964], ["O", 0.8666, 0.9998, 0.7338], ["O", 0.9273, 0.5269, 0.209], ["O", 0.8729, 0.7587, 0.611], ["O", 0.2857, 0.3593, 0.3771], ["La", 0.0566, 0.8747, 0.0764], ["O", 0.3691, 0.3923, 0.0659], ["Al", 0.3496, 0.9469, 0.9476], ["La", 0.0932, 0.3622, 0.8061], ["O", 0.6603, 0.7831, 0.4456], ["O", 0.8977, 0.9172, 0.9762], ["O", 0.5364, 0.4372, 0.5148], ["La", 0.8755, 0.8005, 0.8172], ["Al", 0.3524, 0.3999, 0.2269], ["O", 0.4642, 0.5332, 0.7229], ["La", 0.7228, 0.9103, 0.3172], ["La", 0.5567, 0.6228, 0.3729], ["Al", 0.0786, 0.5789, 0.9734], ["O", 0.1522, 0.812, 0.5419], ["La", 0.58, 0.4167, 0.0803], ["La", 0.2421, 0.875, 0.3808], ["O", 0.1675, 0.1494, 0.4109], ["Al", 0.7213, 0.7583, 0.5823], ["O", 0.1343, 0.7405, 0.2444], ["O", 0.2009, 0.5414, 0.523], ["La", 0.3287, 0.4051, 0.5802], ["La", 0.4651, 0.0608, 0.1619], ["O", 0.736, 0.6584, 0.8519], ["O", 0.3736, 0.727, 0.2114], ["O", 0.1561, 0.5767, 0.8363], ["O", 0.2144, 0.8798, 0.9356], ["La", 0.2588, 0.9137, 0.6955], ["Al", 0.6716, 0.3083, 0.8148], ["O", 0.8181, 0.9838, 0.466], ["O", 0.3987, 0.1974, 0.4917], ["Al", 0.435, 0.0483, 0.4709], ["O", 0.9271, 0.5011, 0.7552], ["La", 0.8945, 0.1058, 0.905], ["Al", 0.795, 0.5161, 0.8344], ["La", 0.106, 0.4508, 0.3568], ["Al", 0.303, 0.2018, 0.3664], ["Al", 0.1125, 0.1795, 0.5509], ["Al", 0.4859, 0.7476, 0.1058], ["O", 0.2446, 0.5152, 0.2212], ["O", 0.8176, 0.2844, 0.8496], ["O", 0.6133, 0.761, 0.1886], ["O", 0.4516, 0.8811, 0.0386], ["Al", 0.8668, 0.5514, 0.3476], ["O", 0.6408, 0.633, 0.6073], ["O", 0.2004, 0.6651, 0.0258], ["La", 0.7919, 0.6628, 0.1024], ["O", 0.9045, 0.4373, 0.4389], ["O", 0.9662, 0.678, 0.9866], ["O", 0.1435, 0.0668, 0.6449], ["O", 0.5843, 0.188, 0.0449], ["Al", 0.2003, 0.7339, 0.8697], ["O", 0.1215, 0.3216, 0.6022], ["O", 0.074, 0.4329, 0.0027], ["O", 0.9654, 0.1644, 0.5158], ["O", 0.9667, 0.655, 0.4056], ["La", 0.9782, 0.9476, 0.5703], ["O", 0.8916, 0.8011, 0.2153], ["O", 0.1036, 0.0524, 0.1545], ["La", 0.8745, 0.3344, 0.5983], ["O", 0.3392, 0.7304, 0.8086], ["O", 0.2975, 0.3422, 0.7939], ["O", 0.5503, 0.3662, 0.8895], ["O", 0.7008, 0.4351, 0.7272], ["O", 0.504, 0.6351, 0.0024]]}, "structure_after_r2scan": {"lattice_angstrom": [[11.537, 0.294, 0.016], [0.294, 11.456, -0.221], [0.016, -0.221, 11.773]], "sites_fractional": [["O", 0.0924, 0.7757, 0.7565], ["Al", 0.7164, 0.1723, 0.1501], ["La", 0.5438, 0.7736, 0.8287], ["O", 0.0329, 0.924, 0.363], ["Al", 0.9996, 0.7814, 0.3134], ["O", 0.6497, 0.0965, 0.2563], ["La", 0.368, 0.5056, 0.8963], ["Al", 0.5699, 0.5201, 0.6441], ["O", 0.3859, 0.0352, 0.3239], ["La", 0.1849, 0.2146, 0.0784], ["La", 0.702, 0.0704, 0.631], ["O", 0.6647, 0.876, 0.7117], ["O", 0.7248, 0.5901, 0.2864], ["O", 0.7814, 0.4687, 0.9787], ["O", 0.7248, 0.2545, 0.5191], ["La", 0.9121, 0.3637, 0.1042], ["O", 0.4968, 0.4423, 0.2662], ["O", 0.0294, 0.2178, 0.9393], ["La", 0.0463, 0.6423, 0.5998], ["O", 0.0606, 0.2905, 0.2318], ["O", 0.556, 0.211, 0.7126], ["Al", 0.2505, 0.6594, 0.1777], ["O", 0.3585, 0.2259, 0.2123], ["O", 0.3708, 0.9294, 0.5202], ["O", 0.8649, 0.1479, 0.1268], ["O", 0.3331, 0.0811, 0.0062], ["O", 0.4104, 0.9622, 0.8157], ["O", 0.714, 0.3188, 0.2024], ["O", 0.5917, 0.0275, 0.4734], ["La", 0.9867, 0.1208, 0.3066], ["La", 0.4395, 0.1903, 0.8668], ["La", 0.5978, 0.2862, 0.3871], ["O", 0.8792, 0.9965, 0.7425], ["O", 0.9356, 0.5325, 0.2133], ["O", 0.8543, 0.7443, 0.6233], ["O", 0.2908, 0.3554, 0.3683], ["La", 0.0499, 0.8799, 0.0777], ["O", 0.3841, 0.3871, 0.0654], ["Al", 0.3361, 0.9386, 0.9433], ["La", 0.089, 0.362, 0.8156], ["O", 0.6563, 0.7656, 0.4618], ["O", 0.8909, 0.926, 0.9756], ["O", 0.5539, 0.4722, 0.5015], ["La", 0.8823, 0.801, 0.8192], ["Al", 0.3594, 0.3937, 0.2212], ["O", 0.4395, 0.4886, 0.7077], ["La", 0.7125, 0.91, 0.3424], ["La", 0.5486, 0.6242, 0.367], ["Al", 0.0899, 0.581, 0.9869], ["O", 0.1558, 0.8035, 0.5261], ["La", 0.5886, 0.4229, 0.0781], ["La", 0.2379, 0.8971, 0.3693], ["O", 0.1845, 0.1381, 0.4105], ["Al", 0.701, 0.7648, 0.6042], ["O", 0.1356, 0.746, 0.2438], ["O", 0.1872, 0.5227, 0.5238], ["La", 0.3244, 0.3853, 0.5786], ["La", 0.482, 0.0486, 0.1484], ["O", 0.7392, 0.6716, 0.8753], ["O", 0.3789, 0.7279, 0.2198], ["O", 0.158, 0.5713, 0.847], ["O", 0.2012, 0.8767, 0.9301], ["La", 0.2686, 0.8888, 0.6777], ["Al", 0.6449, 0.3161, 0.7764], ["O", 0.821, 0.9818, 0.4804], ["O", 0.4111, 0.1972, 0.4773], ["Al", 0.4458, 0.0424, 0.4655], ["O", 0.9184, 0.4913, 0.7598], ["La", 0.8656, 0.113, 0.909], ["Al", 0.7861, 0.5233, 0.8369], ["La", 0.1097, 0.4593, 0.3465], ["Al", 0.3131, 0.1958, 0.355], ["Al", 0.1234, 0.1687, 0.5496], ["Al", 0.4863, 0.7485, 0.1129], ["O", 0.2534, 0.5171, 0.2214], ["O", 0.7816, 0.2409, 0.7729], ["O", 0.6105, 0.7958, 0.1839], ["O", 0.4418, 0.8669, 0.0282], ["Al", 0.8634, 0.5659, 0.3457], ["O", 0.5995, 0.6662, 0.6565], ["O", 0.2122, 0.6643, 0.0318], ["La", 0.7919, 0.6757, 0.0997], ["O", 0.906, 0.4596, 0.444], ["O", 0.9747, 0.6858, 0.9925], ["O", 0.1527, 0.0496, 0.6343], ["O", 0.6189, 0.1549, 0.0345], ["Al", 0.1985, 0.7281, 0.8624], ["O", 0.1353, 0.3053, 0.618], ["O", 0.081, 0.4354, 0.0149], ["O", 0.9757, 0.1648, 0.5134], ["O", 0.9588, 0.674, 0.4025], ["La", 0.9834, 0.9437, 0.5747], ["O", 0.8892, 0.8116, 0.2143], ["O", 0.1221, 0.0462, 0.1655], ["La", 0.8743, 0.3405, 0.5934], ["O", 0.3442, 0.7184, 0.8138], ["O", 0.289, 0.3241, 0.8273], ["O", 0.5534, 0.3594, 0.8918], ["O", 0.6866, 0.4552, 0.7282], ["O", 0.5183, 0.6252, 0.0219]]}, "run_times": ["r²SCAN and HSE06 on the channel's crystal in our DFT code (8 atoms): 46 s on 16 vCPUs (Intel Xeon).", "melt, quench and vibrations of the glass with PET-MAD, 6 runs (100 atoms): 806 to 864 s each on 4 vCPUs (Intel Xeon).", "r²SCAN relaxation of the glass in our DFT code, 6 runs (100 atoms): 93 to 363 s each on 16 vCPUs (AMD EPYC, Intel Xeon).", "levels of the glass in our DFT code, once with HSE06 and twice with dielectric-dependent PBE0, 6 runs (100 atoms): 216 to 385 s each on 16 vCPUs (AMD EPYC).", "melt and quench of the insulator on the channel with PET-MAD, 10 runs (225 atoms): 512 to 1,559 s each on 16 vCPUs (AMD EPYC, Intel Xeon).", "r²SCAN relaxation of the stack in our DFT code, 10 runs (225 atoms): 307 to 963 s each on 16 vCPUs (AMD EPYC, Intel Xeon)."]}